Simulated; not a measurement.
{"title": "Selective deposition: Hf(NEtMe)₄ [tetrakis(ethylmethylamido)hafnium] on a layer of the inhibitor AcOH [acetic acid] on bare Cu(111)", "layer": {"each_molecule_binds_by": "AcOH → C₂H₃O₂* + ½ H₂", "molecules_in_the_full_cell": 10, "molecules_per_nm2": 6.7, "note": "The layer is taken as given here, whether or not it would form and last at a process's temperature."}, "notation": "A star marks what is bound to the surface, and an inhibitor's group is written as its formula in square brackets.", "series": [{"series": "Selective deposition: Hf(NEtMe)₄ [tetrakis(ethylmethylamido)hafnium] on a layer of AcOH [acetic acid] on each surface", "what_changes": "the surface"}, {"series": "Selective deposition: each precursor on a layer of AcOH [acetic acid] on bare Cu(111)", "what_changes": "the precursor"}, {"series": "Selective deposition: Hf(NEtMe)₄ [tetrakis(ethylmethylamido)hafnium] on a layer of each inhibitor on bare Cu(111)", "what_changes": "the inhibitor"}], "method": {"slab": "The slab was cut from the bulk crystal, with 4 atomic layers. The lowest 2 are held at the bulk's places. Its pattern was then repeated in a wider cell. Learned potentials proposed the layer's packing. For this record DFT relaxed all but the 54 held atoms of the slab's 178 (Cu₁₀₈C₂₀H₃₀O₂₀), in a periodic cell of 13.08 by 13.08 Å at 120° (1.48 nm²) that is 32.5 Å high. Those atoms and that height are the full layer's.", "dft": "Plane-wave PAW DFT, with a cutoff of 540 eV (around which the plane waves fade out), a 2×2 mesh of k-points shifted from Γ by 0.5 and 0.5 of a step, Gaussian smearing of 0.2 eV and a dipole correction. Each gas is one molecule in a box, at the same cutoff. Structures were converged on r²SCAN+rVV10's own forces, to 0.05 eV/Å, or at worst 0.1, unless a doubt says otherwise, by our optimiser, in which a learned potential only chooses the next point. Each energy is then a single point with a search for lower electronic states, magnetic ones included. The values in optB88-vdW and rev-vdW-DF2 are such single points on r²SCAN+rVV10's structures, and not those methods' own minima or saddles.", "search": "The structures were proposed by the potential PET-MAD (PET-MAD-S 1.6, learned from r²SCAN without spin), with D3(BJ) added. For binding, the whole precursor was dropped on the layer from up to 24 starts, and the lowest were briefly annealed with the layer. A reaction's own start counts as bound too, unless the potential's way in to it has a hump that would hinder it. A lower start behind such a hump is noted, or listed as a reaction if it binds by over 1.8 eV. Each search's energies count from the lowest, in DFT, of a few forms of the layer alone, among them any lower one that it had itself made. These reactions were searched, unless a note says otherwise: the sort that is fastest on the clean face and up to two others, at the roomiest places that the layer leaves, and the likeliest of a few sorts of attack on the inhibitor. For each, the precursor was lowered into the layer from up to 24 starts, held with its bonds half made, and annealed. The lowest structures were climbed to saddles, or scanned along those bonds. Where the top was low, the precursor was also drawn back out by stages, to look for a higher point on its way in. DFT then converged the best path's top and its products, but didn't follow the path between them. A saddle has a negative curvature in DFT along the reacting bonds, and may have soft unstable motions besides. Where none was reached, the top is a structure that springs held, without the springs' energy, which can lie above or below the true saddle. Where the way in has a top too, the values are for the one whose free energy at 500 K is estimated to be higher, and each rate takes whichever is higher by its own method and temperature. One search or more was repeated with springs that keep the face's reacting atoms or the attacked inhibitor in place, as its first path had strayed. That can also bar a real path, such as one that pulls an atom out of the face. A second learned potential also annealed some of the best structures, and its structure is used where DFT found that clearly lower. A lower pose or path, or another reaction altogether, may exist.", "states": "All of these are r²SCAN+rVV10's, unless a key names another method. An atom's number is its place in the cell, and a bonded neighbour is any atom within about 1.3 times the sum of the covalent radii, which at a saddle can be a mere contact. Energies count from the surface before the step, with any arriving gas far away. The dipole is the whole cell's, and is positive where its positive end is on top. The room above a site is the mean distance to the inhibitors' nearest heavy atom from points 1.5, 3 and 4.5 Å above it, each counted up to 6 Å. Positions are those of the precursor and the atoms that hold it, with the vacuum along +z.", "rates": "Rates are by transition-state theory, from each named method's energies on r²SCAN+rVV10's structures, with a value for each temperature. The spread is the range of the methods' logarithms. rev-vdW-DF2 and optB88-vdW are close kin, so their agreement shows little. Gases are ideal, with their translation, rigid rotation, symmetry number and spin. Estimated vibrations come from a rule of ours, which turns a gas's rigid motions into soft vibrations and is fitted to calculated ones, so their prefactors are only typical ones. On 919 calculated states, most of them outside that fit, it misses the free energy's thermal part by 12% on average (about 13-fold in a rate at 280 °C), and by far more with bulky ligands, so it's shifted to match a like calculated state where there is one. For a bulky precursor that is bonded or reacting on an insulator's layer, that shift instead comes from fits of ours to how tightly its structure is held, made on about 4,000 calculated states. With each face left out in turn, they miss those states' thermal part by 5% on average (about threefold in a rate at 250 °C). They're less sure in the most crowded states, and at a top that is no saddle. On a conductor's layer the same fits are used, and are less sure, since they were made on insulators. They're corrected there by half of their mean miss on the clean face, for that precursor or else for others. Every site is taken to cover 0.2 nm², to match the calculated one, to ignore its neighbours and to trap each molecule that strikes it while it's empty. Desorption follows from that by detailed balance. “At once” marks a constant over kT/h, about 10¹³ s⁻¹, where this theory fails and no spread is given. A reaction's rate is how fast an unreacted site is converted for good, if that were its only reaction. A product can fall back until its by-product leaves, or until a further step uses it up, which is assumed to take a second. Only the time that a site spends unreacted is counted, so a rate can exceed that step's. An H atom that splits off an arriving molecule on a metal is assumed not to return. The rate includes the wait for a molecule, so it can't exceed the collisions, and methods that all reach that limit may still differ on the barrier. Tunnelling, other conformers and a weakly bound molecule's free gliding are left out, so the spread isn't the whole error. These are single steps on an ideal face, and not rates of growth."}, "known_errors": ["This method's transition states missed our check against measurements: r²SCAN+rVV10 put 18 of 19, mostly of small molecules on silicon and metals, lower against the gas than experiments do, and was off by 0.38 eV on average (76% of their mean size, or 3.7 decades in a rate at 250 °C), and rev-vdW-DF2 by 0.30 eV (59%). A second check judged r²SCAN+rVV10's mean errors by pass marks that we fixed beforehand. Its measurements are mostly of small molecules, and its desorptions mostly of weakly bound ones, near 200 K. The 55 free-energy barriers to desorption from metals were 22% off, mostly too high, which passes, but is no better than guessing one value for all (rev-vdW-DF2 was 30% off, mostly too low, and misses). Without Au and Ag r²SCAN+rVV10's error is 32%, which would miss. The 31 on bare oxides and graphite were 18% off, which passes (rev-vdW-DF2 was 29% off, and misses). The 20 prefactors of desorption were 1.5 decades off, mostly too high, which only just passes, but is no better than guessing one value for all. The 16 free-energy barriers to a first reaction on metals were 26% off, mostly too low, which misses (rev-vdW-DF2 was 26% off, mostly too low, and misses). The 14 free-energy barriers to a layer's decomposition on metals were 51% off, mostly too high, which misses, and is no better than guessing one value for all (rev-vdW-DF2 was 50% off, and misses). The worst was four times too high, in a perfect layer that left its fragments no free site, and 3 more layers gave no value. The 10 chances that a precursor reacts at a collision were 4.2 decades off, too high in 8, which misses, and is no better than guessing one value for all (rev-vdW-DF2 was 4.0 decades off, too high in 8, and misses). About half of those references are our estimates from the dose that saturates a face, whereas the calculation is for its best site. The 12 chances that H₂ or CH₄ reacts at a collision with a metal were 1.6 decades off, too high in 12, which passes (rev-vdW-DF2 was 1.0 decades off, too high in 10, and passes). The 43 full layers' densities were 27% off, which misses. On metals the outcome was right for 42 of 43 molecules that react on heating, and 18 of 27 that leave whole, which misses. Another 5 of its slowest cases hadn't ended. No rate was checked for a precursor of Mo, Ru or Hf, on a native oxide, or for any precursor on a layer.", "The layer is one packing in a small periodic cell, on an ideal slab, and a missing molecule repeats in every cell. A real layer has a range of gaps, and boundaries and dirt, and can spread aside to make room. A co-reactant can also change it, as by hydrolysing a silane's remaining ligands. So these numbers don't say whether a real film grows. No barrier in a layer has been checked against a measurement.", "Forty cases on layers were searched again, from another seed and with twice the effort. In r²SCAN+rVV10, 76 bound states moved by 0.06 eV on average (5% of the binding), and three were lower by 0.2 to 0.9 eV. 126 reactions' tops moved by 0.15 eV (13% of their mean distance from the gas's level): 12 were lower by 0.2 to 1.3 eV, and 14 higher by 0.2 to 1.0. So the fastest rate at 250 °C moved over a hundredfold on 17 of 75 faces. Both searches share their potentials and their rules for sites, and can miss the same path.", "Outside the rates, energies are electronic ones, extrapolated to no smearing, with no zero-point, thermal or entropy terms and no spin–orbit coupling. They hold for this slab and coverage, and the slab's size wasn't varied for this case.", "These are calculated steps on ideal slabs, and no forecast of whether or where a film grows, even where the methods agree. A rule that we built on such steps called 22 of 50 published cases of selective deposition rightly (44%), where always saying “no selectivity” gets 25."], "on_the_full_layer": {"the_layer_alone": {"room_above_the_roomiest_site_Å": 1.8, "work_function_eV": 3.41, "dipole_e_Å": 1.24}, "binding": {"value": {"quantity": "adsorption energy of the whole precursor, which is negative where it binds", "eV": {"r²SCAN+rVV10": -0.6, "optB88-vdW": -0.81, "rev-vdW-DF2": -0.5}, "agreement": "The slab's 3 methods with dispersion agree on the sign, and span 0.31 eV, or 52% of r²SCAN+rVV10's value."}, "held_by": "no bond or hydrogen bond, going by distances", "shortest_distances_Å": {"its H to an inhibitor's H": 2.22}, "height_of_its_Hf_above_the_undisturbed_layer's_highest_heavy_atom_Å": 4.6, "bader_charge_of_the_bound_molecule_e": 0.01}, "reactions": [{"sort": "scission of one of its C–H bonds", "equation": "Hf(NEtMe)₄ → C₁₂H₃₁HfN₄* + H*, by C–H scission", "outcome": "DFT converged a saddle, which in the learned potential leads from the whole precursor to the products.", "doubts": ["Some of these results are doubtful; see the notes after them."], "values": [{"quantity": "energy of the saddle, from the layer and the gas apart", "eV": {"r²SCAN+rVV10": 1.79, "optB88-vdW": 1.8, "rev-vdW-DF2": 2.18}, "agreement": "The slab's 3 methods with dispersion agree on the sign, and span 0.39 eV, or 22% of r²SCAN+rVV10's value."}, {"quantity": "barrier, from the bound precursor to the saddle", "eV": {"r²SCAN+rVV10": 2.39, "optB88-vdW": 2.61, "rev-vdW-DF2": 2.68}, "agreement": "The slab's 3 methods with dispersion span 0.29 eV, or 12% of r²SCAN+rVV10's value."}, {"quantity": "that top less the same reaction's on the clean face, each from its own reactants apart, in its own cell and at its own best site, which needn't be the same one", "eV": {"r²SCAN+rVV10": 3.12, "optB88-vdW": 2.73, "rev-vdW-DF2": 2.94}, "agreement": "The slab's 3 methods with dispersion agree on the sign, and span 0.39 eV, or 13% of r²SCAN+rVV10's value."}, {"quantity": "reaction energy with all the products on the surface, from the layer and the gas apart", "eV": {"r²SCAN+rVV10": 1.11, "optB88-vdW": 0.92, "rev-vdW-DF2": 1.29}, "agreement": "The slab's 3 methods with dispersion agree on the sign, and span 0.37 eV, or 33% of r²SCAN+rVV10's value."}], "states": [{"state": "the reaction's top", "energy_eV": 1.79, "lengths_Å": {"C181–H188": 1.75, "H188–Cu101": 2.12, "C181–Cu101": 3.31}, "height_of_its_Hf_above_the_undisturbed_layer's_highest_heavy_atom_Å": 2.0, "bonded_neighbours_Å": {"Cu101": "9 Cu at 2.41 to 2.53", "C181": "H187 1.08, N182 1.35, C180 1.49", "H188": "Cu100 1.84"}, "bader_charges_e": {"Cu101": 0.12, "C181": 0.51, "H188": -0.21}, "work_function_eV": 2.8, "dipole_e_Å": 1.75}, {"state": "the products on the surface", "energy_eV": 1.11, "lengths_Å": {"C181–H188": 3.9, "H188–Cu101": 1.7, "C181–Cu101": 5.04}, "height_of_its_Hf_above_the_undisturbed_layer's_highest_heavy_atom_Å": 3.4, "bonded_neighbours_Å": {"Cu101": "H188 1.70, 9 Cu at 2.44 to 2.52", "C181": "H187 1.09, N182 1.31, C180 1.46", "H188": "Cu96 1.68, Cu101 1.70, Cu100 1.73"}, "bader_charges_e": {"Cu101": 0.16, "C181": 0.64, "H188": -0.3}, "work_function_eV": 1.89, "dipole_e_Å": 2.49}], "positions_Å": {"the reaction's top": "Cu100 -1.46 7.55 12.24; Cu101 0.66 8.78 12.11; Hf179 -0.80 7.51 18.18; C180 -0.27 10.36 15.03; C181 -0.36 8.90 15.26; N182 -1.13 8.46 16.29; C183 -2.25 9.34 16.65; H184 -1.25 10.77 14.81; H185 0.13 10.88 15.91; H186 0.40 10.59 14.21; H187 0.49 8.25 15.05; H188 -0.84 8.63 13.60; H189 -2.88 8.86 17.40; H190 -1.91 10.29 17.06; H191 -2.87 9.52 15.77; C192 -1.16 9.83 21.57; C193 -0.30 8.90 20.73; N194 -0.38 9.14 19.29; C195 0.12 10.45 18.91; H196 -2.21 9.79 21.26; H197 -0.83 10.86 21.49; H198 -1.10 9.55 22.63; H199 0.75 8.98 21.06; H200 -0.60 7.86 20.92; H201 -0.56 11.27 19.20; H202 0.25 10.51 17.83; H203 1.10 10.65 19.37; C204 -3.81 7.25 21.08; C205 -3.52 7.57 19.62; N206 -2.51 6.72 18.99; C207 -2.92 5.33 18.95; H208 -2.89 7.27 21.67; H209 -4.26 6.26 21.20; H210 -4.50 7.98 21.50; H211 -4.46 7.50 19.04; H212 -3.19 8.61 19.55; H213 -3.90 5.22 18.44; H214 -3.02 4.89 19.94; H215 -2.20 4.72 18.40; C216 0.32 4.74 20.60; C217 0.68 4.93 19.12; N218 0.78 6.33 18.72; C219 2.07 6.89 19.07; H220 0.29 3.68 20.86; H221 -0.65 5.18 20.81; H222 1.06 5.22 21.25; H223 -0.08 4.42 18.51; H224 1.63 4.42 18.91; H225 2.10 7.96 18.87; H226 2.88 6.41 18.50; H227 2.30 6.75 20.14"}, "notes_on_the_results": {"doubts": ["Its product has a HfC₁₂H₃₁N₄ with no bond to the face or the layer. Whether that would stay wasn't calculated.", "The search moved inhibitors by up to 2.6 Å across the face, and the energies include that. No barrier to those moves was calculated, so the layer may block more than this shows."]}}, {"sort": "scission of its Hf–NEtMe bond", "equation": "Hf(NEtMe)₄ → Hf(NEtMe)₃* + NEtMe*", "outcome": "Its products didn't keep their bonds as DFT relaxed them."}, {"sort": "an attack at the O that anchors the inhibitor, with a ligand going to the face's Cu", "equation": "[C₂H₃O₂]* + Hf(NEtMe)₄ → NEtMe* + [C₂H₃O₂]Hf(NEtMe)₃*", "outcome": "Its products didn't keep their bonds as DFT relaxed them."}], "rates": {"celsius": [150, 250, 350], "gas_pressure_Pa": 10, "log10_collisions_with_a_site_per_second": [4.1, 4.1, 4.0], "the_whole_molecule": {"vibrations": "estimated", "entropy_of_adsorption_J_per_mol_K_at_250_C_and_1_bar": -241, "desorption": {"log10_rate_constant_per_second": {"r²SCAN+rVV10": ["at once", "at once", "at once"], "rev-vdW-DF2": ["at once", "at once", "at once"], "optB88-vdW": [12.1, "at once", "at once"]}}, "log10_share_of_sites_taken_if_it_did_not_react": {"r²SCAN+rVV10": [-10.5, -11.7, -12.5], "rev-vdW-DF2": [-11.7, -12.7, -13.3], "optB88-vdW": [-8.0, -9.7, -10.8], "spread": [3.7, 3.0, 2.5]}}, "reactions": [{"equation": "Hf(NEtMe)₄ → C₁₂H₃₁HfN₄* + H*, by C–H scission", "note": "By r²SCAN+rVV10 at 150 °C its H could return within a second, so its rate holds only if that H is carried off.", "vibrations": "estimated", "over_its_transition_state_from_the_bound_molecule": {"log10_prefactor_per_second_at_250_C": 11.8, "arrhenius_activation_energy_eV_at_250_C": {"r²SCAN+rVV10": 2.27, "rev-vdW-DF2": 2.55, "optB88-vdW": 2.49}, "log10_rate_constant_per_second": {"r²SCAN+rVV10": [-15.2, -10.1, -6.6], "rev-vdW-DF2": [-18.6, -12.8, -8.9], "optB88-vdW": [-17.8, -12.2, -8.3], "spread": [3.4, 2.7, 2.3]}}, "log10_reverse_rate_constant_per_second": {"r²SCAN+rVV10": [2.4, 4.0, 5.2], "rev-vdW-DF2": [0.0, 2.1, 3.5], "optB88-vdW": [0.0, 2.1, 3.6], "spread": [2.4, 1.9, 1.7]}, "log10_chance_that_a_colliding_molecule_reacts_before_it_leaves": {"r²SCAN+rVV10": [-29.8, -25.8, -23.0], "rev-vdW-DF2": [-34.4, -29.5, -26.2], "optB88-vdW": [-29.9, -25.9, -23.1], "spread": [4.6, 3.7, 3.2]}, "log10_rate_per_site_per_second": {"r²SCAN+rVV10": [-25.7, -21.8, -19.0], "rev-vdW-DF2": [-30.3, -25.5, -22.2], "optB88-vdW": [-25.8, -21.8, -19.1], "spread": [4.6, 3.7, 3.2]}}]}}, "on_the_layer_with_one_molecule_missing": {"the_layer_alone": {"room_above_the_roomiest_site_Å": 2.8, "work_function_eV": 3.36, "dipole_e_Å": 1.28}, "binding": {"value": {"quantity": "adsorption energy of the whole precursor, which is negative where it binds", "eV": {"r²SCAN+rVV10": -0.79, "optB88-vdW": -0.98, "rev-vdW-DF2": -0.62}, "agreement": "The slab's 3 methods with dispersion agree on the sign, and span 0.36 eV, or 46% of r²SCAN+rVV10's value."}, "held_by": "no bond or hydrogen bond, going by distances", "shortest_distances_Å": {"its H to an inhibitor's H": 2.27}, "height_of_its_Hf_above_the_undisturbed_layer's_highest_heavy_atom_Å": 3.8, "bader_charge_of_the_bound_molecule_e": 0.02}, "reactions": [{"sort": "scission of one of its C–H bonds", "equation": "Hf(NEtMe)₄ → C₁₂H₃₁HfN₄* + H*, by C–H scission", "outcome": "DFT converged a saddle.", "doubts": ["Some of these results are doubtful; see the notes after them."], "values": [{"quantity": "energy of the saddle, from the layer and the gas apart", "eV": {"r²SCAN+rVV10": 0.6, "optB88-vdW": 0.53, "rev-vdW-DF2": 0.95}, "agreement": "The slab's 3 methods with dispersion agree on the sign, and span 0.42 eV, or 70% of r²SCAN+rVV10's value."}, {"quantity": "barrier, from the bound precursor to the saddle", "eV": {"r²SCAN+rVV10": 1.39, "optB88-vdW": 1.51, "rev-vdW-DF2": 1.57}, "agreement": "The slab's 3 methods with dispersion span 0.18 eV, or 13% of r²SCAN+rVV10's value."}, {"quantity": "that top less the same reaction's on the clean face, each from its own reactants apart, in its own cell and at its own best site, which needn't be the same one", "eV": {"r²SCAN+rVV10": 1.93, "optB88-vdW": 1.45, "rev-vdW-DF2": 1.71}, "agreement": "The slab's 3 methods with dispersion agree on the sign, and span 0.48 eV, or 25% of r²SCAN+rVV10's value."}, {"quantity": "reaction energy with all the products on the surface, from the layer and the gas apart", "eV": {"r²SCAN+rVV10": -0.01, "optB88-vdW": -0.22, "rev-vdW-DF2": 0.17}, "agreement": "The slab's 3 methods with dispersion disagree on the sign, and span 0.39 eV."}], "states": [{"state": "the reaction's top", "energy_eV": 0.6, "lengths_Å": {"C174–H181": 1.86, "H181–Cu103": 1.92, "C174–Cu103": 3.27}, "height_of_its_Hf_above_the_undisturbed_layer's_highest_heavy_atom_Å": 1.9, "bonded_neighbours_Å": {"Cu103": "9 Cu at 2.43 to 2.57", "C174": "H180 1.09, N175 1.34, C173 1.49", "H181": "Cu83 1.83"}, "bader_charges_e": {"Cu103": 0.1, "C174": 0.54, "H181": -0.24}, "work_function_eV": 2.69, "dipole_e_Å": 1.84}, {"state": "the products on the surface", "energy_eV": -0.01, "lengths_Å": {"C174–H181": 3.93, "H181–Cu103": 1.68, "C174–Cu103": 4.93}, "height_of_its_Hf_above_the_undisturbed_layer's_highest_heavy_atom_Å": 3.2, "bonded_neighbours_Å": {"Cu103": "H181 1.68, 9 Cu at 2.45 to 2.55", "C174": "H180 1.09, N175 1.30, C173 1.46", "H181": "Cu83 1.67, Cu103 1.68, Cu98 1.71"}, "bader_charges_e": {"Cu103": 0.11, "C174": 0.64, "H181": -0.3}, "work_function_eV": 1.92, "dipole_e_Å": 2.47}], "positions_Å": {"the reaction's top": "Cu83 11.60 2.48 12.18; Cu103 11.60 0.04 12.13; Hf172 10.18 1.77 18.14; C173 12.87 1.07 15.01; C174 11.40 1.00 15.25; N175 10.83 1.86 16.11; C176 11.41 3.20 16.19; H177 13.18 0.37 14.24; H178 13.21 2.07 14.73; H179 13.39 0.79 15.93; H180 10.90 0.04 15.17; H181 11.02 1.30 13.46; H182 10.91 3.78 16.99; H183 12.48 3.21 16.39; H184 11.21 3.76 15.27; C185 13.41 3.70 19.66; C186 12.41 2.66 20.15; N187 11.95 1.75 19.11; C188 12.94 0.76 18.75; H189 12.95 4.34 18.90; H190 14.29 3.24 19.21; H191 13.74 4.34 20.48; H192 12.87 2.07 20.97; H193 11.55 3.17 20.58; H194 13.17 0.09 19.59; H195 13.88 1.21 18.41; H196 12.58 0.14 17.92; C197 9.74 5.78 19.20; C198 8.88 4.69 18.56; N199 9.22 3.34 18.99; C200 8.81 3.07 20.36; H201 10.79 5.63 18.95; H202 9.64 5.79 20.28; H203 9.44 6.76 18.83; H204 7.81 4.89 18.78; H205 8.98 4.75 17.48; H206 7.71 3.12 20.47; H207 9.25 3.78 21.08; H208 9.13 2.07 20.67; C209 7.40 -0.34 20.40; C210 7.85 -0.05 18.96; N211 9.30 0.04 18.77; C212 10.00 -1.14 19.25; H213 7.81 0.39 21.10; H214 7.71 -1.33 20.72; H215 6.31 -0.29 20.45; H216 7.40 0.89 18.63; H217 7.45 -0.84 18.32; H218 11.03 -1.15 18.89; H219 9.52 -2.06 18.89; H220 10.03 -1.19 20.34"}, "notes_on_the_results": {"doubts": ["Its saddle wasn't followed down to the reactants and the products.", "Its product has a HfC₁₂H₃₁N₄ with no bond to the face or the layer. Whether that would stay wasn't calculated.", "The search moved inhibitors by up to 2.3 Å across the face, and the energies include that. No barrier to those moves was calculated, so the layer may block more than this shows."]}}, {"sort": "scission of its Hf–NEtMe bond", "equation": "Hf(NEtMe)₄ → Hf(NEtMe)₃* + NEtMe*", "outcome": "DFT converged a saddle, which in the learned potential leads from the whole precursor to the products.", "doubts": ["Some of these results are doubtful; see the notes after them."], "values": [{"quantity": "energy of the saddle, from the layer and the gas apart", "eV": {"r²SCAN+rVV10": 0.52, "optB88-vdW": 0.35, "rev-vdW-DF2": 0.9}, "agreement": "The slab's 3 methods with dispersion agree on the sign, and span 0.55 eV, or 106% of r²SCAN+rVV10's value."}, {"quantity": "barrier, from the bound precursor to the saddle", "eV": {"r²SCAN+rVV10": 1.31, "optB88-vdW": 1.33, "rev-vdW-DF2": 1.52}, "agreement": "The slab's 3 methods with dispersion span 0.21 eV, or 16% of r²SCAN+rVV10's value."}, {"quantity": "that top less the same reaction's on the clean face, each from its own reactants apart, in its own cell and at its own best site, which needn't be the same one", "eV": {"r²SCAN+rVV10": 2.04, "optB88-vdW": 1.45, "rev-vdW-DF2": 1.77}, "agreement": "The slab's 3 methods with dispersion agree on the sign, and span 0.59 eV, or 29% of r²SCAN+rVV10's value."}, {"quantity": "reaction energy with all the products on the surface, from the layer and the gas apart", "eV": {"r²SCAN+rVV10": -1.3, "optB88-vdW": -1.28, "rev-vdW-DF2": -0.83}, "agreement": "The slab's 3 methods with dispersion agree on the sign, and span 0.47 eV, or 36% of r²SCAN+rVV10's value."}], "states": [{"state": "the reaction's top", "energy_eV": 0.52, "lengths_Å": {"Hf172–N175": 3.03, "N175–Cu83": 3.07}, "height_of_its_Hf_above_the_undisturbed_layer's_highest_heavy_atom_Å": 1.2, "bonded_neighbours_Å": {"Cu83": "9 Cu at 2.47 to 2.52", "Hf172": "N199 2.06, N211 2.07, N187 2.10, O139 2.17, O154 2.17", "N175": "C174 1.43, C176 1.44, Cu84 2.00"}, "bader_charges_e": {"Cu83": 0.06, "Hf172": 2.56, "N175": -1.1}, "work_function_eV": 3.9, "dipole_e_Å": 0.84}, {"state": "the products on the surface", "energy_eV": -1.3, "lengths_Å": {"Hf172–N175": 4.81, "N175–Cu83": 2.84}, "height_of_its_Hf_above_the_undisturbed_layer's_highest_heavy_atom_Å": 1.4, "bonded_neighbours_Å": {"Cu83": "9 Cu at 2.41 to 2.53", "Hf172": "N199 2.05, N187 2.06, N211 2.06, O154 2.11, O139 2.16", "N175": "C176 1.46, C174 1.48, Cu86 1.98, Cu84 1.99"}, "bader_charges_e": {"Cu83": 0.09, "Hf172": 2.54, "N175": -1.09}, "work_function_eV": 3.69, "dipole_e_Å": 1.01}], "notes_on_the_results": {"doubts": ["The search moved inhibitors by up to 2.7 Å across the face, and the energies include that. No barrier to those moves was calculated, so the layer may block more than this shows."]}}, {"sort": "an attack at the O that anchors the inhibitor, with a ligand going to the face's Cu", "equation": "[C₂H₃O₂]* + Hf(NEtMe)₄ → NEtMe* + [C₂H₃O₂]Hf(NEtMe)₃*", "outcome": "DFT converged a saddle. On the way in between the inhibitors, the potential found no hump that lay above both its own top of the reaction and a level 1.1 eV under the gas.", "doubts": ["Some of these results are doubtful; see the notes after them."], "values": [{"quantity": "energy of the saddle, from the layer and the gas apart", "eV": {"r²SCAN+rVV10": 0.79, "optB88-vdW": 0.68, "rev-vdW-DF2": 1.23}, "agreement": "The slab's 3 methods with dispersion agree on the sign, and span 0.55 eV, or 70% of r²SCAN+rVV10's value."}, {"quantity": "barrier, from the bound precursor to the saddle", "eV": {"r²SCAN+rVV10": 1.57, "optB88-vdW": 1.66, "rev-vdW-DF2": 1.86}, "agreement": "The slab's 3 methods with dispersion span 0.29 eV, or 18% of r²SCAN+rVV10's value."}, {"quantity": "reaction energy with all the products on the surface, from the layer and the gas apart", "eV": {"r²SCAN+rVV10": -1.18, "optB88-vdW": -1.3, "rev-vdW-DF2": -1.0}, "agreement": "The slab's 3 methods with dispersion agree on the sign, and span 0.30 eV, or 25% of r²SCAN+rVV10's value."}], "states": [{"state": "the reaction's top", "energy_eV": 0.79, "lengths_Å": {"Hf172–O132": 2.18, "Hf172–N175": 2.31, "N175–Cu83": 2.34}, "height_of_its_Hf_above_the_undisturbed_layer's_highest_heavy_atom_Å": 1.3, "bonded_neighbours_Å": {"Cu83": "Cu98 2.50, Cu94 2.56, Cu103 2.58, Cu82 2.65, Cu86 2.77", "O132": "C131 1.28, Hf172 2.18", "Hf172": "N211 2.07, N199 2.07, N187 2.10, N175 2.31, O132 2.18, C176 2.71", "N175": "C174 1.46, C176 1.47, Hf172 2.31"}, "bader_charges_e": {"Cu83": 0.3, "O132": -1.29, "Hf172": 2.49, "N175": -1.17}, "work_function_eV": 3.89, "dipole_e_Å": 0.85}, {"state": "the products on the surface", "energy_eV": -1.18, "lengths_Å": {"Hf172–O132": 2.29, "Hf172–N175": 6.44, "N175–Cu83": 2.79}, "height_of_its_Hf_above_the_undisturbed_layer's_highest_heavy_atom_Å": 3.9, "bonded_neighbours_Å": {"Cu83": "9 Cu at 2.41 to 2.56", "O132": "C131 1.26, Hf172 2.29", "Hf172": "N211 2.01, N187 2.02, N199 2.04, O133 2.22, O132 2.29, C131 2.62, C212 2.78", "N175": "C176 1.46, C174 1.47, Cu98 1.99, Cu94 2.02"}, "bader_charges_e": {"Cu83": 0.06, "O132": -1.27, "Hf172": 2.46, "N175": -1.09}, "work_function_eV": 3.31, "dipole_e_Å": 1.32}], "notes_on_the_results": {"doubts": ["Its saddle wasn't followed down to the reactants and the products.", "Its product is a neutral HfC₁₁H₂₇N₃O₂ with no bond to the face or the layer, which could desorb. That wasn't calculated, so its rate isn't that of anything's staying, and leaves out any escape before that product falls back."]}}], "rates": {"celsius": [150, 250, 350], "gas_pressure_Pa": 10, "log10_collisions_with_a_site_per_second": [4.1, 4.1, 4.0], "the_whole_molecule": {"vibrations": "estimated", "entropy_of_adsorption_J_per_mol_K_at_250_C_and_1_bar": -241, "desorption": {"log10_rate_constant_per_second": {"r²SCAN+rVV10": [12.4, "at once", "at once"], "rev-vdW-DF2": ["at once", "at once", "at once"], "optB88-vdW": [10.1, 12.1, "at once"]}}, "log10_share_of_sites_taken_if_it_did_not_react": {"r²SCAN+rVV10": [-8.3, -9.9, -11.0], "rev-vdW-DF2": [-10.3, -11.5, -12.3], "optB88-vdW": [-6.0, -8.0, -9.4], "spread": [4.3, 3.5, 2.9]}}, "reactions": [{"equation": "Hf(NEtMe)₄ → C₁₂H₃₁HfN₄* + H*, by C–H scission", "note": "By r²SCAN+rVV10 at 150 °C its H could return within a second, so its rate holds only if that H is carried off.", "vibrations": "estimated", "over_its_transition_state_from_the_bound_molecule": {"log10_prefactor_per_second_at_250_C": 12.2, "arrhenius_activation_energy_eV_at_250_C": {"r²SCAN+rVV10": 1.26, "rev-vdW-DF2": 1.45, "optB88-vdW": 1.38}, "log10_rate_constant_per_second": {"r²SCAN+rVV10": [-2.8, 0.0, 2.0], "rev-vdW-DF2": [-5.0, -1.7, 0.5], "optB88-vdW": [-4.3, -1.1, 1.0], "spread": [2.2, 1.7, 1.5]}}, "log10_reverse_rate_constant_per_second": {"r²SCAN+rVV10": [3.6, 5.1, 6.1], "rev-vdW-DF2": [1.7, 3.5, 4.8], "optB88-vdW": [2.0, 3.8, 5.0], "spread": [1.9, 1.6, 1.3]}, "log10_chance_that_a_colliding_molecule_reacts_before_it_leaves": {"r²SCAN+rVV10": [-15.2, -13.9, -13.0], "rev-vdW-DF2": [-19.4, -17.3, -15.8], "optB88-vdW": [-14.3, -13.2, -12.4], "spread": [5.1, 4.1, 3.4]}, "log10_rate_per_site_per_second_if_it_were_the_only_reaction": {"r²SCAN+rVV10": [-11.1, -9.9, -9.0], "rev-vdW-DF2": [-15.3, -13.2, -11.8], "optB88-vdW": [-10.2, -9.1, -8.4], "spread": [5.1, 4.1, 3.4]}}, {"equation": "Hf(NEtMe)₄ → Hf(NEtMe)₃* + NEtMe*", "vibrations": "estimated", "over_its_transition_state_from_the_bound_molecule": {"log10_prefactor_per_second_at_250_C": 9.9, "log10_rate_constant_per_second": {"r²SCAN+rVV10": [-5.1, -2.3, -0.3], "rev-vdW-DF2": [-7.7, -4.3, -2.0], "optB88-vdW": [-5.4, -2.5, -0.5], "spread": [2.6, 2.0, 1.7]}}, "log10_rate_per_site_per_second_if_it_were_the_only_reaction": {"r²SCAN+rVV10": [-13.4, -12.2, -11.3], "rev-vdW-DF2": [-17.9, -15.8, -14.3], "optB88-vdW": [-11.3, -10.5, -9.8], "spread": [6.6, 5.3, 4.5]}}, {"equation": "[C₂H₃O₂]* + Hf(NEtMe)₄ → NEtMe* + [C₂H₃O₂]Hf(NEtMe)₃*, where the inhibitor's group is in square brackets", "vibrations": "estimated", "over_its_transition_state_from_the_bound_molecule": {"log10_prefactor_per_second_at_250_C": 10.0, "log10_rate_constant_per_second": {"r²SCAN+rVV10": [-8.5, -5.0, -2.6], "rev-vdW-DF2": [-11.9, -7.7, -4.9], "optB88-vdW": [-9.6, -5.9, -3.3], "spread": [3.4, 2.7, 2.3]}}, "log10_rate_per_site_per_second_if_it_were_the_only_reaction": {"r²SCAN+rVV10": [-16.8, -14.9, -13.6], "rev-vdW-DF2": [-22.1, -19.2, -17.2], "optB88-vdW": [-15.6, -13.9, -12.7], "spread": [6.5, 5.3, 4.5]}}]}}, "run_times": ["annealing of the layer with the learned potential PET-MAD and D3(BJ), 2 runs (171 to 178 atoms): 677 to 1,304 s each on 16 vCPUs (AMD EPYC).", "search for the precursor's poses on the layer with the learned potential PET-MAD and D3(BJ), 2 runs (220 to 227 atoms): 1,060 to 1,377 s each on 16 vCPUs (AMD EPYC, Intel Xeon).", "search for the precursor's reaction in the layer with the learned potential PET-MAD and D3(BJ), 7 runs (220 to 227 atoms): 3,742 to 6,047 s each on 16 vCPUs (AMD EPYC, Intel Xeon).", "r²SCAN+rVV10 relaxation of a molecule in the DFT code, with the learned potential PET-MAD choosing the steps (49 atoms): 53 s on 16 vCPUs (AMD EPYC).", "r²SCAN+rVV10 single point of a molecule in the DFT code, with a search for lower electronic states (49 atoms): 85 s on 16 vCPUs (AMD EPYC).", "r²SCAN+rVV10 relaxation, with the learned potential PET-MAD choosing the steps, 21 runs (171 to 227 atoms): 133 to 5,049 s each on 16 vCPUs (AMD EPYC, Intel Xeon).", "anneals by molecular dynamics, and relaxations with a learned potential, and not DFT, 10 runs (220 to 227 atoms): 96 to 278 s each on one shared H100.", "a run of the DFT code that needed more memory, 22 runs (220 to 227 atoms): 699 to 4,538 s each on 16 vCPUs (AMD EPYC, Intel Xeon).", "r²SCAN+rVV10 single point, with a search for lower electronic states, 5 runs (220 to 227 atoms): 902 to 5,426 s each on 32 vCPUs (AMD EPYC, Intel Xeon).", "r²SCAN+rVV10 single point, with a search for lower electronic states, 7 runs (171 to 220 atoms): 1,613 to 7,099 s each on 16 vCPUs (AMD EPYC, Intel Xeon).", "r²SCAN+rVV10 search for a saddle in the DFT code, with the learned potential PET-MAD choosing the steps, 7 runs (220 to 227 atoms): 547 to 8,716 s each on 16 vCPUs (AMD EPYC, Intel Xeon).", "rev-vdW-DF2 single point, with a search for lower electronic states, 4 runs (171 to 227 atoms): 655 to 3,215 s each on 16 vCPUs (AMD EPYC, Intel Xeon).", "optB88-vdW single point, with a search for lower electronic states, 3 runs (171 to 220 atoms): 840 to 5,755 s each on 16 vCPUs (AMD EPYC, Intel Xeon).", "rev-vdW-DF2 single point of a molecule in the DFT code, with a search for lower electronic states (49 atoms): 31 s on 16 vCPUs (AMD EPYC).", "optB88-vdW single point of a molecule in the DFT code, with a search for lower electronic states (49 atoms): 30 s on 16 vCPUs (AMD EPYC).", "rev-vdW-DF2 single point, with a search for lower electronic states, 8 runs (220 to 227 atoms): 578 to 1,430 s each on 32 vCPUs (AMD EPYC, Intel Xeon).", "optB88-vdW single point, with a search for lower electronic states, 9 runs (220 to 227 atoms): 490 to 2,418 s each on 32 vCPUs (AMD EPYC, Intel Xeon)."]}